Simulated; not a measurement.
{"formula": "TaCoIrZn", "space_group": "F-43m", "property": "altermagnetism and spin splitting", "method": {"name": "r²SCAN", "program": "dft", "known_error": "Its classing of a given order agreed with a second analysis for all 137 antiferromagnets in our tests, so it is as sure as the calculated order and structure."}, "notes": ["The values leave out spin–orbit coupling."], "caution": "The crystal's structure or ground state is in some doubt; see the notes after the results.", "values": {"is_altermagnet": false, "largest_spin_moment_within_a_sphere_μB": 1.52}, "structure": {"cell": {"a": 6.087}, "sites": [["Ta", "4a", 0, 0, 0], ["Co", "4c", 0.25, 0.25, 0.25], ["Ir", "4d", 0.75, 0.75, 0.75], ["Zn", "4b", 0.5, 0.5, 0.5]], "relaxed_in": "r²SCAN", "starting_structure": "a calculated one from the Alexandria database"}, "ground_state": {"method": "r²SCAN", "program": "dft", "energy_above_hull_meV_per_atom": 0, "magnetic_order": "antiferromagnetic"}, "notes_on_the_results": {"notes": ["In the calculated order, spins are opposed in 2/3 of the Co–Co pairs at 4.30 Å and in none at 6.08 Å. The real crystal's pattern can be another.", "It isn't an altermagnet, since a translation takes one spin's atoms to the other's, which makes the two spins' bands the same at every k-point. None of the orders that were searched is one.", "The remaining notes are on the crystal's structure and ground state.", "The crystal's relaxation moved far from the starting structure.", "The crystal's relaxation began in space group I-4m2 with 4 atoms in the primitive cell, and ended within 0.03 Å of the higher symmetry of space group F-43m.", "Only some starts reach its moments, and DFT often gives such a metal moments that the real one lacks, so this one's may not be real."]}}